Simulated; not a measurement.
{"formula": "YSi2", "space_group": "P6/mmm", "property": "relaxed structure and ground state", "method": {"name": "SCAN", "program": "VASP 6.6.1", "in_general": "The crystal is relaxed with density functional theory in VASP, a plane-wave PAW code, using SCAN, a meta-GGA functional, with spin. DFT starts from a learned potential's guess (PET-MAD or PET-OMat) where that lies near the starting structure, and from the starting structure too where the guess goes far. A few collinear magnetic orders are tried wherever a moment survives, and the relaxation keeps the starting symmetry unless such an order lowers it. All this is at 0 K, for perfectly ordered crystals, without zero-point energy, spin–orbit coupling, a Hubbard U or long-range dispersion forces. VASP gives the energies, forces and stresses, and our own optimiser moves the atoms and the cell, with the stress corrected for the finite cutoff.", "caveats": ["The real crystal lacks some of its Si. This is the ideal structure, with none missing."]}, "values": {"volume_Å3_per_atom": 18.96, "density_g_per_cm3": 4.24, "formation_energy_eV_per_atom": -0.514, "band_gap_eV": 0.0, "magnetic_order": "none"}, "structure": {"cell": {"a": 4.044, "c": 4.017}, "sites": [["Y", "1a", 0, 0, 0], ["Si", "2d", "1/3", "2/3", 0.5]], "relaxed_in": "SCAN", "starting_structure": "a calculated one from the Materials Project", "before_relaxation": {"space_group": "P6/mmm", "cell": {"a": 4.075, "c": 3.99}, "sites": [["Y", "1a", 0, 0, 0], ["Si", "2d", "1/3", "2/3", 0.5]]}}, "notes_on_the_results": {"notes": ["Relaxed YSi₂: space group P6/mmm, 3 atoms in the primitive cell, 18.96 Å³ per atom, 4.24 g/cm³", "Neighbours: Y has 12 Si at 3.08 Å. Si has 3 Si at 2.33 Å and 6 Y at 3.08 Å.", "Formation energy: −0.514 eV per atom, from hcp Y (space group P6_3/mmc, ferromagnetic in SCAN, unlike the real metal) and Si (space group Fd-3m).", "Magnetism: no moments. No lower state came from starting with parallel spins.", "Band gap (SCAN): none, so it is a metal. The density of states at the Fermi level, averaged over about 0.1 eV, is 0.58 per eV per atom."]}, "run_times": {"this_calculation": ["VASP, SCAN single point, 3 runs (3 atoms, light settings): from 33 s (5×5×5 k-mesh, spin-polarised) to 66 s (8×8×8 k-mesh, spin-polarised) on 4 vCPUs (AMD EPYC), summing to 2.2 min.", "The learned potential PET-OMat, finite-difference Hessian to precondition DFT's relaxation, 2 runs (3 atoms): 6 to 7 s each on 4 vCPUs.", "VASP, SCAN relaxation, 2 runs (3 atoms): 2.7 min (8×8×8 k-mesh, 5 steps) and 3.3 min (13×13×13 k-mesh, 3 steps) on 4 vCPUs (AMD EPYC).", "VASP, SCAN single point with band energies (3 atoms, 10×10×10 k-mesh, bands at 171 k-points): 2.3 min on 4 vCPUs (AMD EPYC).", "Together these used 43 vCPU-minutes."]}}